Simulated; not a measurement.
{"formula": "LaF3", "space_group": "P6_3cm", "property": "orbital make-up of the electronic states", "method": {"name": "r²SCAN, with Löwdin's projections of the states", "program": "our DFT code", "known_error": "In our tests on 61 crystals, our DFT code and VASP agreed within 0.05 eV on a centre and 1 point on a share nine times in ten, but another choice of orbitals often changes a share by 10 to 60% of itself, and typically moves a centre by 0.1 eV, or by 0.3 for an early metal's d and 0.7 for a metal's p."}, "notes": ["Our DFT code projects the states on free atoms' orbitals, made orthogonal by Löwdin's method, and our own script averages over energy, so counts and shares are approximate.", "A shell's centre is the mean energy of the middle 80% of its filled states, over all its element's atoms, and its marks are the means around their 10% and 90% points. Its count includes its share of the bonds, so a formally empty shell has one too.", "What a shell has below the lowest energy that is counted, as in the 2s bands of N, O and F, is left out, so its count can be short.", "Energies are from the valence-band top, and states are counted down to −12 eV. A shell may have gaps between its marks, so its centre is a mean and needn't be a level. Weight in a distant band can pull a mark far out, and the centre too.", "The shares of the highest filled and the lowest empty state are means over any states that are degenerate with them. Those within 0.3 eV can differ, since a flatter band nearby can outweigh that state.", "The rest of the states lies in shells that aren't named, such as most elements' outer s, or in no orbital, as between the atoms. Most metals' empty p shells aren't projected on, so their neighbours' counts and shares take in part of that weight.", "The d shell of La is wide enough to take in part of the neighbours' states, so its weight in the filled states can be too high.", "The f shell of La is empty in the free atom, so its count is mixed in from other states, and its weight in the filled states depends much on the projection.", "r²SCAN puts the empty f levels of La too low, so their share of the lowest empty states can be too high.", "The remaining notes are on the crystal's structure and ground state.", "The gap of a halide in r²SCAN is typically 25 to 35% too narrow, by our tests."], "values": {"filled_shells": {"La 5d": {"electrons_per_atom": 0.9, "centre_eV": -2.16, "lower_mark_eV": -2.9, "upper_mark_eV": -1.0}, "La 4f": {"electrons_per_atom": 0.2, "centre_eV": -1.39, "lower_mark_eV": -2.4, "upper_mark_eV": -0.5}, "F 2p": {"electrons_per_atom": 5.5, "centre_eV": -1.32, "lower_mark_eV": -2.6, "upper_mark_eV": -0.4}}, "shares_within_0.3_eV_of_the_valence_band_top_percent": {"F 2p": 97, "La 5d": 1, "La 4f": 1, "the rest": 2}, "shares_within_0.3_eV_of_the_conduction_band_bottom_percent": {"La 4f": 98, "La 5d": 1, "F 2p": 1}, "shares_of_the_highest_filled_state_percent": {"F 2p": 95, "La 4f": 1, "the rest": 4}, "shares_of_the_lowest_empty_state_percent": {"La 4f": 99}}, "structure": {"cell": {"a": 7.179, "c": 7.348}, "sites": [["La", "6c", 0.3267, 0, 0], ["F", "2a", 0, 0, 0.0716], ["F", "4b", "1/3", "2/3", 0.4537], ["F", "6c", 0.2802, 0, 0.3312], ["F", "6c", 0.3755, 0, 0.6686]], "relaxed_in": "r²SCAN", "starting_structure": "a calculated one from the Materials Project"}, "ground_state": {"method": "r²SCAN", "program": "our DFT code", "energy_above_hull_meV_per_atom": 0, "magnetic_order": "none"}, "run_times": {"this_property": ["Our DFT code, r²SCAN single point with density of states (24 atoms, 4×4×4 k-mesh, 648-point k-mesh for the density of states): 40 s on 16 vCPUs (AMD EPYC)."]}}